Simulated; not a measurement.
{"formula": "TiO2", "space_group": "I4_1/amd", "property": "point defect", "of": {"defect": "interstitial Li"}, "method": {"name": "r²SCAN supercell at one k-point, searched from several starting structures in PBEsol, corrected for its size, and set against HSE06's band edges, with the energies of the states that are stable or nearly so from a larger supercell of 144 atoms", "program": "VASP 6.6.1, with our DFT code for the band edges and the permittivity, and pydefect 0.10.1 for the correction", "known_error": "This sort of defect wasn't checked systematically, but donors' levels deeper than 0.1 eV were 0.4 eV from measured ones on average, and anion vacancies' 0.6 eV; formation energies were 0.5 eV off for Schottky and Frenkel pairs, nearly all in halides, and a like calculation of neutral oxygen vacancies was 0.8 eV off; those tests had no larger supercell."}, "notes": ["Charges from +1 to −1 were calculated, in a supercell of 72 atoms whose images lie 9.6 Å apart. There, at one mean-value k-point, away from Γ, VASP relaxed seven defect structures with PBEsol, and then, with r²SCAN, the best at each charge that the defect held. A relaxation stops, often at its first step in the second functional, once it is predicted to gain under 4 meV more in the first or 8 meV in the second, and that gain is counted. One that runs out of steps may have up to 50 meV left. The size correction (after Kumagai and Oba) uses a static permittivity of 27 to 57 by axis.", "Only the nearest neighbours are listed, so longer bonds may be left out. In such a compound of Ti, HSE06's gap may be too wide as well as too narrow, and the levels' depths err with it. The edges' error also passes into the formation energies of charged states, and of those with a shallow or localised carrier.", "The remaining notes are on the crystal's structure and ground state.", "The gap in r²SCAN is typically 20 to 30% too narrow, by our tests."], "values": {"host_band_gap_eV": 3.64, "stable_charges": [1, 0], "transition_levels": [{"charges": "+1/0", "above_valence_band_eV": 3.63, "below_conduction_band_eV": 0.0, "kind": "shallow donor"}], "formation_energy_with_fermi_level_at_valence_band_top_eV": {"+1": -3.46, "0": 0.17}, "formation_energy_with_fermi_level_in_mid_gap_eV": -1.64, "growth_for_these_energies": {"favours_the_defect": "most", "chemical_potentials_from_elements_at_0_K_eV": {"Li": -1.75}, "in_equilibrium_with": ["solid LiTi₂O₄ from the Materials Project"]}}, "structure": {"origin_choice": 2, "cell": {"a": 3.778, "c": 9.583}, "sites": [["Ti", "4a", 0, 0.75, 0.125], ["O", "8e", 0, 0.25, 0.0823]], "relaxed_in": "r²SCAN", "starting_structure": "a measured one from the Crystallography Open Database"}, "ground_state": {"method": "r²SCAN", "program": "our DFT code", "energy_above_hull_meV_per_atom": 0, "magnetic_order": "none"}, "notes_on_the_results": {"notes": ["Aligned by the mean electrostatic potential, HSE06's valence-band top lies 0.63 eV below r²SCAN's, and its conduction-band bottom 0.49 eV above r²SCAN's, whose gap is 2.51 eV with the supercell's settings. Unless it is said below, a deep level stays put while those edges move, so its depth changes by that edge's shift.", "With r²SCAN, VASP also relaxed the states that are stable or nearly so in a larger supercell, of 144 atoms whose images lie 12.2 Å apart, and corrected them likewise. That changed their energies by 0.00 eV at +1. The results include those changes, while the structures and any other state's energy are the first cell's. Counting from the valence-band top, the first cell alone gave (+1/0) shallow, under 0.01 eV from the conduction-band bottom by a hydrogen-like model.", "The level (+1/0) is shallow: no deeper state of its electron was found by a search that began in PBEsol, and a hydrogen-like model with a calculated band mass of 0.63 free-electron masses binds it by under 0.01 eV.", "At a charge of +1, it has 4 O at 1.88 Å.", "From its element at 0 K, whatever else that would form, it costs 1.75 eV less.", "O₂ is taken as no richer than at 1000 K and 1 bar, and all else is at 0 K. With the Fermi level less than 3.46 eV above the valence-band top its energy is below zero, so it would form until it had pushed the Fermi level back."]}, "run_times": {"this_property": ["Our DFT code, r²SCAN single point (6 atoms, 147 k-points): 3 s on 4 vCPUs (AMD EPYC).", "Our DFT code, HSE06 single point with band energies (6 atoms, 147 k-points, bands at 5 k-points): 23 s on 16 vCPUs (AMD EPYC).", "Our DFT code, r²SCAN single point with band energies (6 atoms, 243 k-points, bands at 4 k-points): 7 s on 4 vCPUs (AMD EPYC).", "Our DFT code, r²SCAN DFPT Γ-point phonons, permittivity and Born charges with their ground state (6 atoms, 200 k-points, further k-points of its own for the field's response): 23 s on 4 vCPUs (Intel Xeon).", "pydefect, finite-size charge corrections, 10 runs: 2 to 3 s each on 4 vCPUs (AMD EPYC), summing to 22 s.", "Its runs, timed or not, include those on the perfect crystal, and any on an element, but not those behind its hull of competing phases."]}}